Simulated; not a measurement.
{"material": "amorphous SiO₂/largely crystalline HfO₂ with an oxide layer of 75% Ag and 25% Mg", "family": "dipole layers between amorphous silica and largely crystalline hafnia", "design": {"dopant": "Mg", "codopant": "Ag", "share": 75}, "added_cations_1e14_per_cm2": {"Ag": 5.44, "Mg": 1.81}, "method": "Learned potentials made this structure. NEP89 quenched the two films, and PET-MAD relaxed them, and then, with every mass set to 25 u, melted the middle of the stack at 5000 K, held it at 3200 K for 4.5 ps, cooled it to 1400 K in 9 ps and then to 100 K, and relaxed it. r²SCAN at 500 eV (PAW, Γ point, dipole correction) then relaxed it for up to 12 steps, towards 0.12 eV/Å. Atoms tagged 0 stayed where the potentials put them, and those tagged 2 moved as one body. The undoped stacks' and crystalline oxides' values were calculated beforehand in the DFT code, with the same PAW files. A threshold shift is the vacuum step of a blank, which is the same stack with a layer of HfO₂, less this stack's.", "check_against_measurements": "This method missed its check: for six elements, differences between mean shifts were 0.32 V off, where 0.25 was allowed and predicting no change gives 0.44. That supports a large change's direction, and not its size. The other quantities are unchecked. No measured shift was compared for Ag.", "limits": "There is no silicon channel, gate metal or fixed charge, and the layer was put at the interface by hand. The potentials have no explicit long-range electrostatics. PET-MAD's energies favour large dipoles more than r²SCAN's do, so it probably exaggerates differences between layers. The slab's free faces can set its gap. The melt's height is fixed by an assumed volume for each oxide, which the added thickness mostly repeats.", "note": "This is one small glass. Its step scatters from glass to glass by 0.6 to 1.2 V, depending on the layer, so only the mean of many is a prediction. A state's shares are as the DFT code divides it among the atoms, and another division would give other shares.", "zero_of_the_shifts": "The blank only adds HfO₂ to HfO₂, which should shift nothing, yet its vacuum step lies 0.26 ± 0.05 V from that of the stack with no layer, for an unknown cause. So the zero of these shifts is unsure by about that much, and those from the blank were mostly more negative than the measured ones.", "threshold_shift_of_all_cells_V": {"mean": -0.831, "standard_error": 0.078, "cells": 123, "mean_from_the_stack_with_no_layer": -0.569}, "r2SCAN": {"vacuum_step_hafnia_less_silica_eV": -1.373, "slab_gap_eV": 2.66, "highest_filled_state_shares": {"O": 0.44, "Si": 0.01, "Hf": 0.01, "Mg": 0.0, "Ag": 0.54}, "lowest_empty_state_shares": {"O": 0.44, "Si": 0.03, "Hf": 0.11, "Mg": 0.0, "Ag": 0.43}, "threshold_shift_V": -0.177, "largest_force_left_eV_per_angstrom": 0.095, "dopants": {"Ag": {"effective_coordination_number": 3.07, "oxygen_bond_angstrom": 2.341, "share_of_its_oxygens_on_Si": 0.61, "share_of_its_oxygens_on_Hf": 0.72}, "Mg": {"effective_coordination_number": 3.98, "oxygen_bond_angstrom": 1.962, "share_of_its_oxygens_on_Si": 1.0, "share_of_its_oxygens_on_Hf": 0.33}}, "Si_O_Si_bridges": 38, "oxygens_on_one_Si": 20, "O_O_bonds": 0}, "structure_from_the_learned_potentials": {"cell_angstrom": [10.5, 10.5, 29.0], "elements": "O O Si O O O O O O O Si O O O Si Si O O Si Si O O Si Si O O Si O Si Si O Si Si Si Si Si O Si Si O Si O Si O O O O O Si O O O O O O Si O O O O O O O Si O O Si O O O O O Hf O O Hf O O O O O Hf Hf Hf O Hf O O O O Hf O O O Hf O O Hf Hf O O O O O O O Hf O O O Hf Hf Hf O O O O O O O O Hf O O O Hf Hf Hf O Hf O Hf O O Hf O O O O Hf Hf Hf O O Mg O Ag O O Ag Mg Ag O O Ag Ag Ag", "tags": "0101110100101101000010010111110001110000000001010000111101111101111110002112122122111122222122111122112112122111211221212211211212222112112212211111111111111", "positions_angstrom": [[8.918, 8.432, 8.66], [3.412, 9.849, 12.612], [9.775, 1.052, 7.426], [7.722, 9.901, 10.44], [9.802, 8.456, 11.265], [5.531, 0.659, 11.326], [4.837, 8.443, 8.258], [0.862, 8.002, 13.111], [6.283, 1.078, 8.874], [0.777, 1.049, 6.839], [5.016, 7.113, 11.824], [5.702, 6.305, 5.83], [0.462, 0.551, 11.532], [4.825, 6.573, 10.266], [7.134, 6.383, 6.702], [4.787, 0.425, 14.89], [3.78, 4.45, 5.575], [2.109, 9.531, 5.714], [1.842, 8.138, 6.555], [5.511, 2.351, 8.228], [8.877, 4.346, 15.91], [2.535, 3.349, 7.528], [4.111, 5.93, 6.225], [8.656, 3.403, 10.688], [6.579, 3.515, 8.005], [1.453, 10.278, 17.617], [0.394, 1.478, 10.288], [8.111, 4.538, 11.712], [8.722, 2.877, 16.754], [8.533, 8.501, 10.218], [4.159, 5.885, 7.849], [8.142, 3.76, 7.727], [2.794, 3.078, 9.098], [10.397, 9.311, 15.593], [7.771, 6.123, 11.949], [10.33, 7.148, 12.214], [8.94, 2.442, 7.127], [2.239, 0.499, 6.412], [9.228, 8.556, 7.069], [8.087, 7.658, 6.3], [5.133, 6.892, 8.692], [8.111, 5.044, 6.702], [3.501, 2.99, 6.264], [4.367, 2.756, 9.297], [4.866, 2.257, 6.754], [3.583, 0.945, 18.068], [2.849, 6.98, 5.906], [7.725, 2.075, 10.841], [3.508, 9.333, 8.587], [3.264, 0.193, 7.693], [6.653, 6.576, 8.244], [2.259, 8.384, 8.124], [7.783, 7.106, 10.642], [0.364, 5.854, 11.534], [4.438, 3.853, 14.04], [4.489, 9.905, 11.453], [0.204, 7.961, 6.612], [2.555, 4.244, 10.176], [10.227, 2.945, 10.913], [6.232, 6.194, 12.481], [5.504, 8.64, 11.612], [4.015, 9.564, 15.278], [8.663, 4.085, 9.238], [6.85, 0.772, 10.378], [3.589, 9.777, 10.105], [8.889, 6.714, 12.996], [3.14, 2.846, 14.249], [1.806, 1.871, 9.6], [8.82, 8.124, 19.067], [9.102, 10.183, 6.817], [2.8, 1.732, 5.481], [9.939, 0.973, 9.046], [10.324, 8.117, 23.092], [8.578, 5.374, 19.918], [2.475, 2.708, 15.753], [6.823, 2.869, 23.094], [8.113, 1.764, 15.732], [1.576, 4.162, 23.466], [3.323, 1.394, 21.705], [7.23, 5.834, 17.672], [10.322, 9.368, 21.508], [3.323, 2.868, 23.092], [8.716, 6.418, 16.498], [10.386, 9.762, 18.877], [7.635, 3.001, 18.014], [1.952, 7.063, 17.28], [8.574, 1.723, 23.519], [3.323, 6.645, 21.707], [6.824, 6.644, 21.706], [8.572, 9.412, 23.466], [8.574, 5.532, 21.994], [8.611, 0.148, 19.805], [10.324, 6.646, 21.703], [1.572, 1.721, 23.517], [5.506, 1.423, 18.088], [3.008, 5.453, 17.617], [6.266, 10.471, 14.357], [7.697, 10.148, 15.699], [3.324, 8.118, 23.094], [5.073, 1.722, 23.518], [1.428, 0.165, 19.953], [5.1, 5.518, 19.862], [10.323, 1.395, 21.706], [5.215, 10.407, 19.707], [7.565, 8.059, 16.06], [5.074, 6.972, 23.518], [3.317, 4.466, 19.286], [6.822, 9.367, 21.51], [10.322, 4.119, 21.512], [2.628, 7.216, 15.476], [6.781, 4.602, 19.152], [10.241, 6.486, 19.49], [6.825, 8.117, 23.093], [0.964, 8.077, 18.965], [3.471, 8.225, 18.07], [5.069, 4.163, 23.467], [8.57, 4.164, 23.468], [10.213, 2.414, 17.306], [6.824, 1.395, 21.707], [1.217, 9.858, 14.836], [8.576, 6.971, 23.519], [5.073, 0.282, 21.994], [10.376, 5.911, 17.64], [5.237, 1.401, 16.159], [3.323, 4.118, 21.508], [1.744, 1.792, 17.329], [7.228, 9.347, 19.398], [1.572, 0.282, 21.991], [5.108, 3.243, 18.818], [5.073, 5.532, 21.994], [5.073, 9.412, 23.467], [8.572, 0.283, 21.993], [6.823, 4.117, 21.51], [1.534, 5.556, 19.907], [3.121, 9.826, 19.149], [1.571, 9.412, 23.464], [1.906, 3.384, 13.311], [10.464, 7.74, 16.046], [3.324, 9.366, 21.509], [10.324, 2.868, 23.094], [2.711, 8.572, 13.967], [1.572, 5.532, 21.994], [1.572, 6.972, 23.519], [9.24, 9.673, 14.439], [0.001, 9.838, 12.843], [6.86, 10.299, 17.676], [6.431, 3.061, 14.672], [3.766, 7.08, 12.829], [3.861, 1.406, 13.974], [5.356, 7.993, 16.727], [1.255, 4.206, 11.582], [0.209, 3.92, 14.65], [9.594, 10.011, 16.894], [2.098, 2.968, 18.834], [4.08, 5.648, 15.154], [10.256, 3.018, 19.57], [4.255, 4.234, 11.722]]}, "structure_after_r2SCAN": {"cell_angstrom": [10.5, 10.5, 29.0], "elements": "O O Si O O O O O O O Si O O O Si Si O O Si Si O O Si Si O O Si O Si Si O Si Si Si Si Si O Si Si O Si O Si O O O O O Si O O O O O O Si O O O O O O O Si O O Si O O O O O Hf O O Hf O O O O O Hf Hf Hf O Hf O O O O Hf O O O Hf O O Hf Hf O O O O O O O Hf O O O Hf Hf Hf O O O O O O O O Hf O O O Hf Hf Hf O Hf O Hf O O Hf O O O O Hf Hf Hf O O Mg O Ag O O Ag Mg Ag O O Ag Ag Ag", "tags": "0101110100101101000010010111110001110000000001010000111101111101111110002112122122111122222122111122112112122111211221212211211212222112112212211111111111111", "positions_angstrom": [[8.918, 8.432, 8.66], [3.456, 9.949, 12.576], [9.775, 1.052, 7.426], [7.718, 9.931, 10.42], [9.766, 8.524, 11.261], [5.542, 0.711, 11.31], [4.837, 8.443, 8.258], [0.866, 8.046, 13.044], [6.283, 1.078, 8.874], [0.777, 1.049, 6.839], [5.032, 7.168, 11.818], [5.702, 6.305, 5.83], [0.487, 0.585, 11.503], [4.847, 6.579, 10.275], [7.134, 6.383, 6.702], [4.662, 0.628, 14.72], [3.78, 4.45, 5.575], [2.109, 9.531, 5.714], [1.842, 8.138, 6.555], [5.511, 2.351, 8.228], [8.781, 4.507, 15.651], [2.535, 3.349, 7.528], [4.111, 5.93, 6.225], [8.652, 3.43, 10.693], [6.579, 3.515, 8.005], [1.343, 10.51, 17.396], [0.393, 1.511, 10.27], [8.103, 4.568, 11.72], [8.614, 3.059, 16.514], [8.514, 8.53, 10.205], [4.159, 5.885, 7.849], [8.142, 3.76, 7.727], [2.794, 3.078, 9.098], [10.312, 9.516, 15.457], [7.777, 6.16, 11.962], [10.313, 7.211, 12.172], [8.94, 2.442, 7.127], [2.239, 0.499, 6.412], [9.228, 8.556, 7.069], [8.087, 7.658, 6.3], [5.133, 6.892, 8.692], [8.111, 5.044, 6.702], [3.501, 2.99, 6.264], [4.367, 2.756, 9.297], [4.866, 2.257, 6.754], [3.491, 1.189, 17.821], [2.849, 6.98, 5.906], [7.728, 2.102, 10.847], [3.508, 9.333, 8.587], [3.264, 0.193, 7.693], [6.653, 6.576, 8.244], [2.259, 8.384, 8.124], [7.794, 7.126, 10.648], [0.279, 5.938, 11.405], [4.372, 4.038, 13.889], [4.523, 9.949, 11.418], [0.204, 7.961, 6.612], [2.54, 4.303, 10.093], [10.223, 2.974, 10.894], [6.247, 6.267, 12.509], [5.534, 8.683, 11.569], [3.895, 9.795, 15.219], [8.663, 4.085, 9.238], [6.859, 0.804, 10.372], [3.597, 9.793, 10.094], [8.902, 6.748, 13.021], [3.07, 3.052, 14.105], [1.81, 1.886, 9.596], [8.706, 8.401, 18.915], [9.102, 10.183, 6.817], [2.8, 1.732, 5.481], [9.939, 0.973, 9.046], [10.214, 8.439, 22.835], [8.436, 5.662, 19.675], [2.412, 2.953, 15.608], [6.714, 3.192, 22.837], [8.045, 1.931, 15.489], [1.467, 4.485, 23.209], [3.214, 1.716, 21.447], [7.173, 6.018, 17.375], [10.212, 9.691, 21.251], [3.214, 3.19, 22.835], [8.644, 6.592, 16.175], [10.278, 10.03, 18.694], [7.503, 3.208, 17.75], [1.876, 7.253, 17.144], [8.464, 2.046, 23.261], [3.214, 6.967, 21.449], [6.715, 6.966, 21.449], [8.462, 9.735, 23.209], [8.464, 5.854, 21.736], [8.485, 0.445, 19.556], [10.215, 6.969, 21.445], [1.463, 2.044, 23.259], [5.414, 1.675, 17.848], [2.944, 5.644, 17.39], [6.122, 10.633, 14.175], [7.588, 10.315, 15.481], [3.214, 8.44, 22.836], [4.964, 2.044, 23.261], [1.338, 0.472, 19.703], [5.018, 5.802, 19.605], [10.213, 1.718, 21.448], [5.116, 10.701, 19.477], [7.462, 8.24, 15.819], [4.965, 7.294, 23.261], [3.238, 4.695, 19.063], [6.713, 9.69, 21.252], [10.213, 4.441, 21.255], [2.596, 7.369, 15.366], [6.676, 4.851, 18.887], [10.103, 6.758, 19.237], [6.715, 8.439, 22.836], [0.83, 8.339, 18.751], [3.367, 8.443, 17.905], [4.96, 4.485, 23.21], [8.46, 4.486, 23.211], [10.104, 2.623, 17.088], [6.714, 1.717, 21.449], [1.125, 10.015, 14.648], [8.466, 7.294, 23.261], [4.964, 0.604, 21.736], [10.235, 6.104, 17.424], [5.152, 1.665, 15.925], [3.214, 4.44, 21.251], [1.653, 2.027, 17.155], [7.121, 9.619, 19.171], [1.463, 0.605, 21.734], [5.002, 3.49, 18.601], [4.964, 5.855, 21.737], [4.963, 9.734, 23.209], [8.462, 0.605, 21.736], [6.714, 4.439, 21.253], [1.442, 5.865, 19.639], [3.023, 10.082, 18.915], [1.462, 9.735, 23.207], [1.834, 3.568, 13.172], [10.382, 7.943, 15.878], [3.214, 9.689, 21.252], [10.214, 3.19, 22.837], [2.664, 8.714, 13.896], [1.463, 5.855, 21.737], [1.463, 7.294, 23.261], [9.16, 9.834, 14.283], [-0.028, 9.894, 12.779], [6.738, 10.518, 17.43], [6.412, 3.208, 14.372], [3.768, 7.184, 12.8], [3.722, 1.592, 13.802], [5.261, 8.184, 16.512], [1.212, 4.32, 11.453], [0.104, 4.082, 14.424], [9.481, 10.211, 16.728], [2.005, 3.205, 18.656], [4.203, 5.854, 15.077], [10.152, 3.346, 19.299], [4.222, 4.308, 11.621]]}, "run_times": ["melt and quench of 2 cells with the learned potential PET-MAD, 64 runs (157 atoms): 2,581 to 6,597 s each on 4 vCPUs (AMD EPYC, Intel Xeon).", "r²SCAN relaxation, 125 runs (157 atoms): 120 to 1,118 s each on 16 vCPUs (AMD EPYC, Intel Xeon).", "HSE06 single point, 4 runs (157 atoms): 373 to 488 s each on 16 vCPUs (AMD EPYC)."]}